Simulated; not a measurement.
{"formula": "AgBrF3", "space_group": "P1", "property": "refractive index and optical absorption", "method": {"name": "r²SCAN+rVV10 by independent particles, moved to HSE06's gap, without excitons, local fields, phonons or spin–orbit coupling", "program": "dft", "known_error": "We have no test on magnets, and in our tests on 54 other crystals with direct gaps over 1.2 eV, it missed the refractive index measured below the gap by 3% on average."}, "notes": ["The onsets share the error of HSE06's gap. We have no test on such magnets, and in our tests on 44 magnetic insulators of 3d metals HSE06 missed the measured gap by 0.7 eV on average.", "Coordinates of k are in the reciprocal axes of the conventional cell.", "The remaining notes are on the crystal's structure and ground state.", "Without a U, the gap in r²SCAN+rVV10 of a compound with moments on an open d shell can be several times too narrow.", "r²SCAN+rVV10 can choose the wrong magnetic order, or give one to a crystal that really has none."], "caution": "Some of these results are doubtful; see the notes after them.", "values": {"refractive_index_at_long_wavelengths": 2.27, "electronic_permittivity": 5.48, "refractive_index_at_589_nm": 2.37, "refractive_index_at_589_nm_by_polarisation": {"at 35° from b": 2.64, "at 43° from a": 1.76, "at 5° from c": 2.7}, "birefringence_at_long_wavelengths": 1.344, "birefringence_at_589_nm": 0.944, "abbe_number": null, "onset_of_direct_absorption_at_1_per_μm_eV": 1.82, "onset_above_band_gap_eV": 0.02, "onset_of_direct_absorption_at_10_per_μm_eV": 1.85, "direct_absorption_at_589_nm_per_μm": 41, "efficiency_of_an_ideal_solar_cell_0.5_μm_thick_by_direct_absorption_percent": 26.3}, "structure": {"cell": {"a": 4.277, "b": 6.421, "c": 7.483, "alpha": 77.14, "beta": 61.69, "gamma": 87.63}, "sites": [["Ag", "1a", 0, 0, 0], ["Ag", "1a", 0.4425, 0.4747, 0.0411], ["Br", "1a", 0.3937, 0.669, 0.3224], ["Br", "1a", 0.9709, 0.1341, 0.6623], ["F", "1a", 0.1146, 0.9088, 0.2547], ["F", "1a", 0.1807, 0.7071, 0.9369], ["F", "1a", 0.3809, 0.0061, 0.5265], ["F", "1a", 0.5121, 0.2835, 0.8231], ["F", "1a", 0.6684, 0.4777, 0.397], ["F", "1a", 0.7876, 0.2733, 0.0996]], "relaxed_in": "r²SCAN+rVV10", "starting_structure": "a calculated one from the Alexandria database"}, "ground_state": {"method": "r²SCAN+rVV10", "program": "dft", "energy_above_hull_meV_per_atom": 87, "magnetic_order": "ferrimagnetic", "kind_of_order_is_decided_in_this_method": false}, "notes_on_the_results": {"notes": ["Every transition is moved up by 1.23 eV, which makes the least direct gap 1.82 eV, as in HSE06. The band gap in HSE06 is 1.80 eV, and without phonons nothing is absorbed between the two.", "The transition across r²SCAN+rVV10's least direct gap, at the zone-boundary point k = (0.5, 0, 0), is weak: its Kane energy 2|p|²/m is 0.33 eV, as a mean over polarisations. No transition at that point up to 3.0 eV higher has a mean Kane energy of 1 eV. But absorption is strong just above that gap, so the transition across the least direct gap doesn't describe the edge.", "The polarisations' onsets lie close together: their spread, from where one reaches 1 per μm to where all do, is 0.06 eV.", "Up to 9 eV, the mean ε₂, smoothed by 0.1 eV, has peaks of 14 at 2.0 eV, 3.8 at 3.9 eV, 1.8 at 5.1 eV and 3.8 at 7.6 eV.", "Light of 589 nm lies above the direct gap, so the index there is the real part of a complex one, which we haven't tested and which can change fast with the wavelength. The mean index doesn't rise from 656 nm to 486, where it is 4.05 and 1.51, so it has no Abbe number.", "The mean indices, the absorption, its onsets and the efficiency are from n and k averaged over the three principal polarisations, whose permittivities are the eigenvalues of the complex tensor. The electronic permittivity is the mean of those eigenvalues in the static limit, and so needn't be the mean index squared. At 589 nm the three polarisations have indices of 1.76, 2.65 and 2.69, and coefficients 4πk/λ of 1.6, 111 and 9.2 per μm. Where the polarisations differ much, a real film or powder can be far from their mean, depending on its grains' size and orientation. Strong transitions at lower photon energies push at least one polarisation's ε₁ near or below zero there. Local fields and those transitions' lifetimes would move and weaken that resonance, so the values at this wavelength are only rough.", "Sunlight (AM1.5G) offers 19.6 mA/cm² above the band gap of 1.80 eV, of which a film 500 nm thick on a mirror, with no reflection at its front, absorbs 19.0. With only the radiative loss of a perfect absorber with that gap, a film's efficiency would be 26.3%. That is as uncertain as the absorption near the edge.", "The shift exceeds the gap that it corrects, so the strength of the absorption near the edge is uncertain. Where that absorption is strong, the index is uncertain too, even at long wavelengths. In a magnet one shift for all transitions is crude, and those within an ion's own shell, which colour many such crystals, are missing. Local fields would lower the index and the absorption most for light polarised perpendicular to its layers. In our tests on four layered semiconductors, that index less the one within the layers was 0.2 to 0.6 too high, so a large birefringence may be half the real one, and a small one many times too small or of the wrong sign.", "The remaining notes are on the crystal's structure and ground state.", "The crystal's relaxation moved far from the starting structure.", "Its opposed Ag moments are equal, as in an antiferromagnet, and it counts as ferrimagnetic only because no symmetry relates their sites."]}, "run_times": {"this_property": ["HSE06 single point with band energies (10 atoms, 48 k-points, bands at 7 k-points, spin-polarised): 73 s on 16 vCPUs (Intel Xeon).", "r²SCAN+rVV10 single point with independent-particle optics (10 atoms, 250 k-points, 83 bands, k·p interpolation between the k-points, spin-polarised): 90 s on 16 vCPUs (Intel Xeon).", "r²SCAN+rVV10 single point with independent-particle optics (10 atoms, 250 k-points, 1 k-point for the optics, 15 empty bands, spin-polarised): 1.8 min on 16 vCPUs (Intel Xeon).", "Together these used 71 vCPU-minutes."]}}